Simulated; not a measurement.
{"formula": "C17H16OS", "space_group": "P-1", "property": "Bader charges", "method": {"name": "r²SCAN+rVV10, with Bader's analysis of the density", "program": "our DFT code", "known_error": "In our tests on over 100 crystals, our DFT code's and VASP's mean charges of an element differed by 0.01 e in the median, and by about 0.3 e at most, in perchlorates, where our DFT code's match a calculation with all the electrons."}, "notes": ["Sites are numbered by element in the order of the structure's list, and are given only where an element's atoms differ by 0.05 e or more.", "A Bader charge is not an oxidation state: in a salt it's usually smaller, and in an alloy it also counts how the atoms share the space.", "Our own script averages the atoms' charges, and gives any maximum of the density on a bond between two like atoms of a non-metal or metalloid to those atoms.", "The remaining notes are on the crystal's structure and ground state.", "In a crystal of molecules, the gap in r²SCAN+rVV10 was typically 35 to 45% narrower than by G₀W₀ in our tests."], "values": {"mean_charges_e": {"C": 0.02, "H": 0.06, "O": -1.21, "S": -0.04}, "charges_of_unlike_sites_e": {"C1": -0.03, "C2": -0.05, "C3": -0.05, "C4": -0.05, "C5": -0.03, "C6": 1.01, "C7": -0.05, "C8": -0.03, "C9": -0.03, "C10": -0.05, "C11": -0.06, "C12": -0.05, "C13": -0.05, "C14": -0.05, "C15": -0.04, "C16": -0.06, "C17": -0.04, "H1": 0.05, "H2": 0.05, "H3": 0.06, "H4": 0.07, "H5": 0.06, "H6": 0.06, "H7": 0.06, "H8": 0.06, "H9": 0.1, "H10": 0.04, "H11": 0.05, "H12": 0.05, "H13": 0.07, "H14": 0.05, "H15": 0.05, "H16": 0.07}, "mean_basin_volumes_Å3": {"C": 10.2, "H": 6.5, "O": 17.9, "S": 26.0}}, "structure": {"cell": {"a": 5.704, "b": 9.487, "c": 12.901, "alpha": 101.99, "beta": 94.59, "gamma": 105.69}, "sites": [["C", "2i", -0.0062, 0.4865, 0.3204], ["C", "2i", -0.0058, 0.9057, 0.7532], ["C", "2i", 0.0006, 0.2679, 0.9771], ["C", "2i", 0.0411, 0.3879, 0.0657], ["C", "2i", 0.053, 0.1106, 0.663], ["C", "2i", 0.0605, 0.6095, 0.4218], ["C", "2i", 0.0937, 0.4648, 0.7787], ["C", "2i", 0.1231, 0.3063, 0.5487], ["C", "2i", 0.1497, 0.5932, 0.8769], ["C", "2i", 0.1443, 0.0349, 0.7314], ["C", "2i", 0.1949, 0.945, 0.3815], ["C", "2i", 0.2327, 0.8346, 0.056], ["C", "2i", 0.2275, 0.2464, 0.6378], ["C", "2i", 0.2522, 0.1499, 0.2931], ["C", "2i", 0.3465, 0.0743, 0.3595], ["C", "2i", 0.383, 0.6964, 0.9106], ["C", "2i", 0.4244, 0.8158, 0.9998], ["H", "2i", 0.0529, 0.6292, 0.2086], ["H", "2i", 0.0394, 0.2148, 0.4779], ["H", "2i", 0.0695, 0.8482, 0.8059], ["H", "2i", 0.1541, 0.6069, 0.6667], ["H", "2i", 0.1552, 0.4477, 0.3072], ["H", "2i", 0.1503, 0.2568, 0.9323], ["H", "2i", 0.2213, 0.4704, 0.0889], ["H", "2i", 0.2641, 0.9279, 0.1254], ["H", "2i", 0.278, 0.3859, 0.5265], ["H", "2i", 0.2709, 0.8902, 0.4358], ["H", "2i", 0.3362, 0.0783, 0.7674], ["H", "2i", 0.3699, 0.2527, 0.2789], ["H", "2i", 0.3895, 0.2154, 0.6129], ["H", "2i", 0.3929, 0.1053, 0.9752], ["H", "2i", 0.5349, 0.6832, 0.8681], ["H", "2i", 0.5375, 0.1186, 0.396], ["O", "2i", 0.254, 0.6359, 0.4803], ["S", "2i", 0.3616, 0.3984, 0.7581]], "relaxed_in": "r²SCAN+rVV10", "starting_structure": "a measured one from the Crystallography Open Database"}, "ground_state": {"method": "r²SCAN+rVV10", "program": "our DFT code", "energy_above_hull_meV_per_atom": 154, "magnetic_order": "none"}, "notes_on_the_results": {"notes": ["The remaining notes are on the crystal's structure and ground state.", "Its volume ends 7% smaller than in the measured structure from which it began. The calculation leaves out thermal and zero-point expansion."]}, "run_times": {"this_property": ["Our DFT code, r²SCAN+rVV10 single point with Bader charges (70 atoms, 80 k-points): 41 s on 16 vCPUs (AMD EPYC)."]}}